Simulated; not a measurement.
{"formula": "Y5Mg4Zn", "space_group": "P4/mmm", "property": "optical response and colour of a metal", "method": {"name": "r²SCAN", "program": "dft", "known_error": "In our tests on 21 metals, its reflectance near 633 nm missed the measured one by 4 percentage points in the median, but by 19 to 28 in copper, TiN and AuAl₂, and in an earlier test by 38 in VN."}, "notes": ["The spectrum is that of independent particles, without local fields or spin–orbit coupling. The free electrons' damping isn't calculated, but taken as 0.1 eV. The transitions between bands are smeared by 0.1 eV, and their lifetimes, which would smooth peaks and dips, are left out.", "A reflectance is a flat surface's at normal incidence, and the colour is that of its mirror reflection in daylight. They and ε are means over polarisations. The film is free-standing and has that mean ε, and the sunlight is AM1.5G. The sphere is far smaller than the wavelength, and a value for a range is a mean over photon energy.", "These are the figures of the magnetic order that is given, and can change much with that order. The plasma energy and colour can be far off if the moments are false.", "The lowest plasmon is taken as the first energy at which ε₁ rises through zero with an ε₂ under 2, or under 5 if that zero is sharp. The strongest peak of energy loss can lie far higher. Over 8 eV ε₁ often grazes zero, so the plasmon can be many eV wide, and another zero could have counted. Its energy hasn't been tested against measurement."], "caution": "The crystal's structure or ground state is in some doubt; see the notes after the results.", "structure": {"cell": {"a": 3.724, "c": 19.22}, "sites": [["Y", "1a", 0, 0, 0], ["Y", "2g", 0, 0, 0.2061], ["Y", "2g", 0, 0, 0.4124], ["Mg", "2h", 0.5, 0.5, 0.1031], ["Mg", "2h", 0.5, 0.5, 0.3075], ["Zn", "1d", 0.5, 0.5, 0.5]], "relaxed_in": "r²SCAN", "starting_structure": "a calculated one from the Alexandria database"}, "values": {"unscreened_plasma_energy_of_free_electrons_eV": 3.12, "least_unscreened_plasma_energy_over_polarisations_eV": 3.04, "polarisation_of_plasmon_and_onset": "none, as they are those of the mean ε", "lowest_plasmon_eV": 11.82, "interband_onset_eV": null, "reflectance_percent": {"450 nm": 52, "550 nm": 53, "633 nm": 54, "650 nm": 54}, "permittivity_at_633_nm": {"ε1": -2.1, "ε2": 17}, "interband_ε2": {"0.5 eV": 42, "0.75 eV": 23, "1 eV": 19, "1.25 eV": 21, "1.5 eV": 22, "2 eV": 16, "3 eV": 11, "5 eV": 5.1}, "plasmonic_quality_−ε1/ε2_at_633_nm": 0.12, "colour_CIELAB": {"L*": 78, "a*": 0, "b*": 1, "C*": 1}, "sunlight_absorbed_by_an_opaque_piece_percent": 44, "daylight_through_a_10_nm_film_percent": 29, "width_of_hyperbolic_range_eV": 0.0, "absorption_of_a_small_sphere_in_water_um2_per_um3": {"400 to 700 nm": 20, "700 to 1350 nm": 6.6}, "mean_interband_ε2_from_800_to_2500_nm": 23}, "ground_state": {"method": "r²SCAN", "program": "dft", "energy_above_hull_meV_per_atom": 5, "magnetic_order": "ferromagnetic", "kind_of_order_is_decided_in_this_method": false}, "notes_on_the_results": {"notes": ["The free electrons' plasma energy is 3.12 eV (3.2 across c and 3.0 along c). The mean ε₁ first rises through zero at 1.05 eV, but with an ε₂ of 20 that is too damped to count as a plasmon. The lowest zero that is sharp, or has little loss, is the plasmon at 11.82 eV.", "Up to 8 eV, the mean ε₂ of the transitions between bands has a local peak of 6.0 at 6.0 eV. It is already over 1 at 0.3 eV, the lowest energy that is looked at, so no onset is given. A clear window, in which it stays under 1 just above the plasmon, is looked for only where the plasmon lies under 5 eV.", "Between 0.5 and 5 eV, a small sphere of it in water absorbs with its most prominent peak at 4.36 eV, where its cross-section for each volume is 98 μm² per μm³ and ε is −2.4 + 3.8i for the polarisation that absorbs most. The sphere's plasmon needs ε₁ near −3.5 and a small ε₂.", "From 1.46 eV to 1.73 eV, ε₁ is negative for one polarisation and positive for another, and that is the widest of several such stretches. But to count as hyperbolic it has to be larger in size than ε₂ in both, and no such range is 0.05 eV wide. Within that stretch it comes nearest at 1.52 eV, where ε is −1.6 + 23i across c and 1.3 + 20i along c.", "The remaining notes are on the crystal's structure and ground state.", "The magnetic order is undecided, since a rougher run with opposed spins, which are slight within the atomic spheres, ended near or below parallel spins and wasn't followed up. DFT often gives a metal weak moments that the real one lacks, so this one's may not be real."]}, "run_times": {"this_property": ["r²SCAN single point with independent-particle optics (10 atoms, 507 k-points, 99 empty bands, k·p interpolation between the k-points, spin-polarised): 8.3 min on 16 vCPUs (AMD EPYC)."]}}